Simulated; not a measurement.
{"formula": "RbKSiSe3", "space_group": "C2/m", "property": "refractive index and optical absorption", "method": {"name": "r²SCAN+rVV10 by independent particles, moved to HSE06's gap, without excitons, local fields, phonons or spin–orbit coupling", "program": "dft", "known_error": "In our tests on 54 crystals with direct gaps over 1.2 eV, it missed the refractive index measured below the gap by 3% on average, while Abbe numbers were about a quarter too high, and absorption near the edge was often only half the measured."}, "notes": ["The onsets share the error of HSE06's gap. In our tests on 150 semiconductors to which it gave 1 to 4 eV, HSE06 missed the measured gap by 0.3 eV on average, and was up to about 1 eV too narrow in ionic ones.", "Coordinates of k are in the reciprocal axes of the conventional cell.", "The remaining notes are on the crystal's structure and ground state.", "The gap in r²SCAN+rVV10 is typically 20 to 30% too narrow, by our tests."], "structure": {"cell": {"a": 13.546, "b": 6.979, "c": 9.805, "beta": 125.83}, "sites": [["Rb", "4i", 0.1954, 0, 0.8186], ["K", "4i", 0.4152, 0, 0.6324], ["Si", "4i", 0.121, 0, 0.1864], ["Se", "4g", 0, 0.2483, 0], ["Se", "4i", 0.1164, 0, 0.4083], ["Se", "4i", 0.303, 0, 0.2348]], "relaxed_in": "r²SCAN+rVV10", "starting_structure": "a calculated one from the Open Quantum Materials Database"}, "values": {"refractive_index_at_long_wavelengths": 2.03, "electronic_permittivity": 4.13, "refractive_index_at_589_nm": 2.11, "refractive_index_at_589_nm_by_polarisation": {"along b": 2.03, "at 6° from a": 2.15, "nearly perpendicular to the ab plane": 2.16}, "birefringence_at_long_wavelengths": 0.11, "birefringence_at_589_nm": 0.131, "abbe_number": 17, "onset_of_direct_absorption_at_1_per_μm_eV": 3.39, "onset_above_band_gap_eV": 0.55, "onset_of_direct_absorption_at_10_per_μm_eV": 4.17, "direct_absorption_at_589_nm_per_μm": 0, "efficiency_of_an_ideal_solar_cell_0.5_μm_thick_by_direct_absorption_percent": 1.6}, "ground_state": {"method": "r²SCAN+rVV10", "program": "dft", "energy_above_hull_meV_per_atom": 0, "magnetic_order": "none"}, "notes_on_the_results": {"notes": ["Every transition is moved up by 0.58 eV, which makes the least direct gap 2.94 eV, as in HSE06. The band gap in HSE06 is 2.84 eV, and without phonons nothing is absorbed between the two.", "The transition across r²SCAN+rVV10's least direct gap, at the zone-boundary point k = (1, 0, −0.5), is forbidden or nearly so: its Kane energy 2|p|²/m is under 0.01 eV. The first transition at that point whose mean Kane energy is 1 eV or more lies 1.11 eV higher.", "Direct absorption that is under 1 per μm, but can still matter in a thick piece, begins at the least direct gap of 2.94 eV.", "Some polarisation reaches 1 per μm at 3.34 eV, and at 3.67 eV all of them do, a spread of 0.33 eV. The first polarisation lies along b and the last perpendicular to the bc plane, 90° apart. In between, the strongest absorption falls back to 1.6 per μm, at 3.50 eV.", "Up to 10 eV, the mean ε₂, smoothed by 0.1 eV, has peaks of 8.1 at 7.2 eV and 7.5 at 8.0 eV.", "Sunlight (AM1.5G) offers 2.8 mA/cm² above the band gap of 2.84 eV, of which a film 500 nm thick on a mirror, with no reflection at its front, absorbs 0.7 by direct transitions. With only the radiative loss of a perfect absorber with that gap, a film's efficiency would be 1.6%."]}, "run_times": {"this_property": ["HSE06 single point with band energies (12 atoms, 30 k-points, bands at 5 k-points): 26 s on 16 vCPUs (Intel Xeon).", "r²SCAN+rVV10 single point with independent-particle optics (12 atoms, 48 k-points, 136 bands, k·p interpolation between the k-points): 66 s on 4 vCPUs (AMD EPYC).", "r²SCAN+rVV10 single point with independent-particle optics (12 atoms, 48 k-points, 1 k-point for the optics, 24 empty bands): 35 s on 4 vCPUs (AMD EPYC).", "Together these used 14 vCPU-minutes."]}}